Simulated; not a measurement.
{"series": "dissociative adsorption, as the site changes (reaction: SnCl₄(g) → SnCl₃* + Cl*; crystal: Si; face: (001)-2×1; cover of the other sites: H; site's atoms: Si and Ge)", "what_changes": "the site", "about": "These values are gathered from the members' own records, and the series may have further members that aren't given here. A pair of members is compared in the methods that have both. The methods disagree on it if two put it in opposite orders, each by more than any stated margin, and it's otherwise too close to tell if one is within that margin. Signs are counted likewise. A percentage is null where the mean size is within the margin. Agreement between methods doesn't show that they're right.", "quantities": [{"quantity": "the reaction energy, in eV", "methods_and_checks": ["Plane-wave PAW DFT on slabs in the DFT code, with no zero-point terms. A learned potential proposed the structures, r²SCAN+rVV10 converged them, and any other method is a single point on those. This sort of step missed our check against measurements. Against 3 measured activation energies of hydrides' and HCl's sticking on Si(001) and Ge(001), with zero-point terms added and the lowest of our mechanisms for each, r²SCAN+rVV10 was off by 0.33 eV on average (98% of their mean size), and too low in each. On the same structures the error was 0.26 eV (77%) in HSE06-D3(BJ), 0.21 eV (62%) in rev-vdW-DF2, 0.19 eV (57%) in RPBE. An apparent activation energy of sticking is only a rough measure of the saddle's energy from the gas. RPBE has no dispersion term, so can put a state that dispersion binds, as it does a large adsorbed molecule, far too high. The methods' agreement is therefore also counted without it."], "members": [{"member": "at neighbouring atoms of two dimers in one row (bare Si and bare Ge)", "r²SCAN+rVV10": -3.27, "HSE06-D3(BJ)": -3.56, "rev-vdW-DF2": -3.26, "RPBE": -2.28}, {"member": "at the two atoms of one dimer (bare Si and bare Ge)", "r²SCAN+rVV10": -3.17, "HSE06-D3(BJ)": -3.43, "rev-vdW-DF2": -2.96, "RPBE": -1.98, "ωB97M-V": -3.36}], "agreement": {"margin": 0.03, "all methods but RPBE": {"on_each_member's_sign": {"agree": 2, "disagree": 0}, "on_each_pair's_order": {"agree": 1, "disagree": 0}}, "all methods": {"on_each_member's_sign": {"agree": 2, "disagree": 0}, "on_each_pair's_order": {"agree": 1, "disagree": 0}}, "HSE06-D3(BJ) against r²SCAN+rVV10": {"on_each_member's_sign": {"agree": 2, "disagree": 0}, "on_each_pair's_order": {"agree": 1, "disagree": 0}, "mean_difference": -0.275, "mean_absolute_difference_as_percent_of_the_mean_size": 8.5, "mean_absolute_difference_in_changes_between_members_as_percent_of_their_mean_size": 30.0}, "rev-vdW-DF2 against r²SCAN+rVV10": {"on_each_member's_sign": {"agree": 2, "disagree": 0}, "on_each_pair's_order": {"agree": 1, "disagree": 0}, "mean_difference": 0.11, "mean_absolute_difference_as_percent_of_the_mean_size": 3.4, "mean_absolute_difference_in_changes_between_members_as_percent_of_their_mean_size": 200.0}, "RPBE against r²SCAN+rVV10": {"on_each_member's_sign": {"agree": 2, "disagree": 0}, "on_each_pair's_order": {"agree": 1, "disagree": 0}, "mean_difference": 1.09, "mean_absolute_difference_as_percent_of_the_mean_size": 33.9, "mean_absolute_difference_in_changes_between_members_as_percent_of_their_mean_size": 200.0}}}]}